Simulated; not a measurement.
{"formula": "MnIr3Al2", "space_group": "P4/mmm", "property": "magnetocrystalline anisotropy and orbital moments", "method": {"name": "r²SCAN with spin–orbit coupling, in the projected form, by second variation, summed by tetrahedra", "program": "dft", "known_error": "On 20 ferromagnetic metals in our tests, given their measured structures and orders, it had the measured easy direction for 16 and the anisotropy constant within a factor of two for 10, but another order can reverse its sign. r²SCAN has no unique form for spins that can tilt. On 60 random magnets with small cells, in the DFT code but with smearing, older PAW data and coarser k-meshes, the spin–orbit part in its multicollinear form, which we trust less, differed from the projected form's by a median of 21%, and had the other sign for 6. In the projected form, second variation came within 10% of self-consistent runs for 56 of the 58 of those that had both."}, "notes": ["These values belong to the calculated collinear order, which may well not be the real one, and another order would have others.", "The anisotropy is for 0 K, and includes the dipolar energy. We haven't tested the orbital moments against measurements.", "An element's sites are numbered as they come in the structure.", "The remaining notes are on the crystal's structure and ground state.", "r²SCAN can give a metal moments that are too large, or that the real one lacks, and can choose the wrong order."], "caution": "Some of these results are doubtful; see the notes after them.", "values": {"anisotropy_constant_MJ_per_m3": -0.54, "anisotropy_energy_meV_per_magnetic_atom": -0.28, "easy_plane_at_right_angles_to": "c", "direction_is_clear_of_the_k_point_error": true, "orbital_moments_μB": {"spins along c": {"Mn": 0.048, "Ir2": 0.012}, "spins along a": {"Mn": 0.05, "Ir2": 0.007}}}, "structure": {"cell": {"a": 3.009, "c": 9.052}, "sites": [["Mn", "1a", 0, 0, 0], ["Ir", "1d", 0.5, 0.5, 0.5], ["Ir", "2h", 0.5, 0.5, 0.175], ["Al", "2g", 0, 0, 0.3324]], "relaxed_in": "r²SCAN", "starting_structure": "a calculated one from the Alexandria database"}, "ground_state": {"method": "r²SCAN", "program": "dft", "energy_above_hull_meV_per_atom": 15, "magnetic_order": "antiferromagnetic"}, "notes_on_the_results": {"notes": ["In the calculated order, spins are parallel out to 9.03 Å, and opposed in all of the Mn–Mn pairs at 9.05 Å and in none at 9.52 Å. The real crystal's pattern can be another.", "Spin–orbit coupling is added to the collinear state by second variation. In r²SCAN the spin moments within atomic spheres are Mn ±3.91, Ir2 ±0.26 μB.", "The spins lie in the plane at right angles to c. Along c they cost 0.278 meV per magnetic atom more, so K = −0.54 MJ/m³, to within about 0.19 from the k-points and how they are summed.", "In meV per magnetic atom, the energy along a less that along c is made of −0.055 from spin–orbit coupling in second variation with smearing, +0.004 from removing the smearing and −0.227 from the dipolar fields between the atoms (without a sample's shape). Half the change in each element's spin–orbit energy is Mn +0.373, Ir −0.675, Al −0.001. That splits what two elements cause together equally between them, and would add up to the first part if second order were exact. Here the shares add up to −0.304, which is far from it, so they are at best a rough guide to which element causes the anisotropy.", "Orbital moments are means over a site's atoms, projected on orthogonalised (Löwdin) atomic orbitals, in second variation, and positive where parallel to the atom's spin.", "The elements' parts add up to far more than the first part, as second order isn't enough, so second variation may be far off a self-consistent result.", "The dipolar part is summed over the spin density of the run without spin–orbit coupling. It leaves out each atom's field on itself, taking an atom to be all the points that lie nearest to it.", "In its projected form, r²SCAN sees the spin density only along the direction that is being tested, so a tilt of the spins away from that direction has no exchange field.", "By the DFT code's own check, second variation's spin–orbit part may be off even in sign, through terms of higher order in the coupling or too coarse a k-mesh.", "The finest k-mesh has 6,534 points. The directions' energies are summed on it by tetrahedra, which have no smearing but converge more slowly with the k-mesh. The density, the spin and orbital moments and the elements' shares have a Gaussian smearing of 0.1 eV. The PAW data and the cutoff, of 627 eV, are the defaults of the DFT code.", "The remaining notes are on the crystal's structure and ground state.", "The crystal lies 15 meV per atom above another structure of this formula, one built by analogy with a form of MnNi₃Al₂, in space group P-3m1.", "A non-collinear magnetic order, of which none was calculated, is likely to be lower."]}, "run_times": {"this_property": ["r²SCAN single point (12 atoms, 242 k-points, spin-polarised): 42 s on 4 vCPUs (Intel Xeon).", "NumPy and SciPy, dipolar sum over the spin density: 9 s on 4 vCPUs (Intel Xeon).", "r²SCAN single point with force-theorem magnetic anisotropy, continued from the converged state, 3 runs (12 atoms, 242 k-points, spin-polarised): from 1.9 min to 11 min (6,534-point k-mesh for the non-self-consistent bands) on 4 vCPUs (Intel Xeon), summing to 18 min.", "Together these used 76 vCPU-minutes."]}}